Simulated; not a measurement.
{"step": "COH* → OH* + C*", "face": "ε-TaN(10-11)", "about": "Part of a network of reactions for the thermal atomic layer deposition of TaN on itself. The slab was cut from the crystal at rev-vdW-DF2's lattice (a = 5.210, c = 2.913 Å), and is 9.2 Å thick, with its lowest 58% of atoms held and N outermost. In rev-vdW-DF2 it had the lowest surface energy of 12 endings with the film's own formula, of 4 low-index faces that aren't polar, each in its smallest cell. In rev-vdW-DF2's tests of this slab with Cl, CO and an adatom, a finer k-mesh than the energies' moved an energy of adsorption by up to 0.02 eV (0.7%), a wider cell (where the site was the same) by 0.006 eV (0.3%), and more held layers by 0.03 eV (1.1%), where the percentages are of those energies' mean size. Vibrations are taken on a rigid slab, so by the reduced mass the stretch of a bond to one of its N, other than H's, can be a quarter or more too low. The film is taken to be this form of the crystal, though it may grow in another, or be amorphous.", "method": "Plane-wave PAW DFT in our DFT code. rev-vdW-DF2 made the structures and vibrations, from starts that learned potentials proposed, and r²SCAN+rVV10, optB88-vdW and RPBE are single points on those structures. optB88-vdW is close kin to rev-vdW-DF2, so their agreement shows little, and RPBE has no dispersion, so it binds large fragments too weakly. A star marks what is adsorbed. Each fragment is alone in its cell on a clean face, where a film that grows is crowded and rough. Energies are electronic, with no zero-point energy unless they say so. The slab is Ta48N48, with its lowest 56 atoms held, in a cell of 1.12 nm² by 25 Å, with a dipole correction. Its k-mesh is 2×2 shifted for structures and 3×3 shifted for energies, which are extrapolated from a Gaussian smearing of 0.2 eV. Each energy had a search for lower electronic states. rev-vdW-DF2's also tested for a magnet, and the other methods have spin only where it found one. Wavenumbers are with the slab held still, so by the reduced mass the stretch of a bond to one of its atoms is too low, by up to about half where that atom is much the lighter. Reactants and products are each at their lowest found, and apart, from runs that aren't among those timed here. Atoms count as bonded within 1.22 times the sum of their covalent radii plus 0.1 Å, and hollows of different stacking aren't told apart.", "search": "The learned potential PET-MAD began 18 scans and 40 guesses with the bonds half made, and refined the lowest, which it also tried at 24 other places. Another learned potential climbed from 32 copies of the lowest tops. DFT tried 2 of the lowest paths, and a lower one may exist. Moves between sites and conformers are taken to be faster than the step. One calculator jumped between all these structures, which is the likely cause of any warning on its trajectory's energy.", "known_errors": ["Against 15 barriers of small molecules on Ru, Rh, Ir and NiAl, derived from measurements (three are those of functionals that match molecular beams, one of them RPBE), the mean absolute error was 0.41 eV (46% of the mean size) in rev-vdW-DF2, 0.50 (55%) in r²SCAN+rVV10, 0.35 (39%) in optB88-vdW and 0.16 (18%) in RPBE. On average rev-vdW-DF2 put the 7 from the gas 0.56 eV (77%) too low, the 5 splittings on the surface 0.29 eV (31%) too low and the 3 recombinations 0.28 eV (22%) too high. In rev-vdW-DF2, 29 differences between them of over 0.2 eV (0.87 on average) were 58% off, and 86% had the right sign. So rev-vdW-DF2 missed our pass mark (0.2 eV and 25%, with differences under 50% off and 85% right in sign). RPBE met it. Trends between faces are barely tested. No measured case had a halogen, a precursor or a large ligand, or was on Mo or a silicide.", "A random 162 steps were searched again on PET-MAD alone, about three times as hard and from another seed. In rev-vdW-DF2 its top was over 0.1 eV lower (about 14% of a typical barrier) in 24, and that much higher in 11. Only 10 of the lower ones were converged saddles that lead to the products, and those were at most 0.5 eV lower.", "As a test of the program alone, VASP made r²SCAN+rVV10 single points on the same structures for 1099 steps of smaller fragments without spin. Its barriers differed from our DFT code's by a mean 0.004 eV (0.6% of their mean size), and by at most 0.03."], "outcome": "The top is a saddle that was converged on DFT's forces, with a negative curvature along its mode. DFT relaxations from its two sides gave the structures before and after it. Those could stop at 0.05 eV/Å, so either may be a shelf and no true minimum.", "top_above_the_reactants_eV": {"rev-vdW-DF2": 0.72, "r²SCAN+rVV10": 0.78, "optB88-vdW": 0.67, "RPBE": 0.77, "range": "0.11 eV, 15% of their mean size (0.11 eV without RPBE)"}, "reaction_energy_eV": {"rev-vdW-DF2": -1.31, "r²SCAN+rVV10": -1.46, "optB88-vdW": -1.39, "RPBE": -1.12, "range": "0.34 eV, 26% of their mean size (0.15 eV without RPBE)", "signs": "agree"}, "rates": {"about": "By transition-state theory, at kT/h over the highest in free energy of the top and the two sides, with no tunnelling, diffusion or count of equivalent paths. Where two fragments meet, a constant is per site, and is to be multiplied by both coverages. The adsorbate's atoms vibrate harmonically on a rigid slab, with imaginary modes and those under 50 cm⁻¹ raised to that, which understates the entropy of what is loosely bound.", "°C": [200, 300, 400], "forward": {"rev-vdW-DF2_zero_point_change_to_the_top_eV": -0.06, "rev-vdW-DF2_prefactor_over_the_top_at_300_°C_per_s": "4.8e+12", "log10_rate_constant_per_s": {"rev-vdW-DF2": [5.6, 6.9, 7.8], "r²SCAN+rVV10": [4.9, 6.3, 7.3], "optB88-vdW": [6.1, 7.3, 8.1], "RPBE": [5.0, 6.4, 7.4], "range": [1.2, 1.0, 0.8], "range_without_RPBE": [1.2, 1.0, 0.8]}}, "backward": {"rev-vdW-DF2_zero_point_change_to_the_top_eV": -0.04, "rev-vdW-DF2_prefactor_over_the_top_at_300_°C_per_s": "1.1e+13", "log10_rate_constant_per_s": {"rev-vdW-DF2": [-8.2, -4.5, -1.9], "r²SCAN+rVV10": [-10.5, -6.3, -3.4], "optB88-vdW": [-8.6, -4.8, -2.1], "RPBE": [-6.8, -3.3, -0.8], "range": [3.7, 3.0, 2.6], "range_without_RPBE": [2.3, 1.8, 1.5]}}}, "in_rev-vdW-DF2": {"apart": {"COH*": "C to 3 Ta", "C*": "C to 3 Ta", "OH*": "O to 2 Ta"}, "along_the_path": {"before": {"eV_against_the_top_on_the_structures_mesh": -0.71, "parting_C1–O2_Å": 1.38, "bonded": "C to 3 Ta"}, "top": {"eV_against_the_top_on_the_structures_mesh": 0.0, "parting_C1–O2_Å": 1.92, "bonded": "C to 3 Ta; O to 1 Ta"}, "after": {"eV_against_the_top_on_the_structures_mesh": -0.86, "parting_C1–O2_Å": 2.77, "bonded": "C to 3 Ta; O to 1 Ta"}}, "at_the_top": {"bonds_to_the_slab_Å": {"C1–Ta(s)": [2.12, 2.16, 2.29], "O2–Ta(s)": [2.08]}, "own_bonds_Å": {"O2–H3": 0.98}, "bader_charge_e": -1.43, "bader_charges_e": {"C1": -0.99, "O2": -1.0, "H3": 0.56}, "work_function_eV": {"clean": 4.28, "with_it": 4.45}, "d_band_centre_of_the_bonded_atoms_when_clean_eV": 0.94, "largest_move_of_a_slab_atom_Å": 0.23, "wavenumbers_cm-1": "355i 157 285 451 461 504 606 728 3627", "structure_Å": "C1 0.00 0.00 0.36; O2 -0.04 1.48 1.59; H3 0.79 1.52 2.09; Ta(s) 1.56 -0.58 -1.20; Ta(s) -1.77 -0.54 -0.75; Ta(s) 0.23 1.96 -0.42"}}, "run_times": ["a search for a fragment's poses with the learned potential PET-MAD (99 atoms): 159 s on 16 vCPUs (AMD EPYC).", "a search for a step's saddles with the learned potential PET-MAD (99 atoms): 700 s on 16 vCPUs (AMD EPYC).", "rev-vdW-DF2 search for a saddle and its ends in our DFT code, with the learned potential PET-MAD choosing the steps (99 atoms): 1,449 s on 16 vCPUs (AMD EPYC).", "rev-vdW-DF2 relaxation of a slab in our DFT code (96 atoms): 72 s on 16 vCPUs (AMD EPYC).", "rev-vdW-DF2 single point on a slab in our DFT code, with a search for lower electronic states, 3 runs (96 to 99 atoms): 51 to 1,028 s each on 16 vCPUs (AMD EPYC, Intel Xeon).", "r²SCAN+rVV10 single point on a slab in our DFT code, with a search for lower electronic states, 2 runs (96 to 99 atoms): 257 to 514 s each on 16 vCPUs (AMD EPYC, Intel Xeon).", "optB88-vdW single point on a slab in our DFT code, with a search for lower electronic states, 2 runs (96 to 99 atoms): 78 to 116 s each on 16 vCPUs (AMD EPYC).", "RPBE single point on a slab in our DFT code, with a search for lower electronic states, 2 runs (96 to 99 atoms): 150 to 153 s each on 16 vCPUs (Intel Xeon).", "searches for saddles and their ends with a learned potential, and not DFT (99 atoms): 23 s on one shared H100.", "rev-vdW-DF2 force constants of an adsorbate by finite differences in our DFT code (99 atoms): 397 s on 16 vCPUs (AMD EPYC)."]}